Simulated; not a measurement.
{"formula": "BaYFe4O7", "space_group": "P2_1", "property": "magnetic ground state among collinear orders", "method": {"name": "r²SCAN+U (U = 2.5 eV on Fe)", "program": "dft", "known_error": "On oxides and halides with a U in our tests, it told rightly whether a magnet has a net moment or is an antiferromagnet in 158 of 184, missed measured ordered moments by 0.3 μB on average, and gave an order to 10 of 11 that really have none. Its competing phases and elements may have used one too. Put on one zero, their energies agreed within 0.13 meV per atom in nine of ten, but about one magnetic run in fifty ended in another state."}, "notes": ["The moments are spins alone, and a site's is that within a sphere whose radius is about 0.4 of its atom's shortest bond.", "A label such as Fe1 counts that element's sites, in the structure's order.", "In our tests on oxides, the gap in r²SCAN with a U missed measured ones by 0.5 eV on average, and was about as often too wide as too narrow.", "With a U, an order of the d orbitals can distort a crystal far more than it really does."], "caution": "Some of these results are doubtful; see the notes after them.", "values": {"magnetic_order": "ferrimagnetic", "kind_of_order_is_decided_in_this_method": true, "net_moment_μB_per_formula_unit": 1.0, "magnetisation_T": 0.064, "site_moments_μB": {"Fe1": 3.71, "Fe4": -3.24, "Fe3": 3.28, "Fe2": -3.23, "O4": 0.1, "O1": 0.11, "O5": 0.1, "O7": -0.1, "O2": 0.19}}, "structure": {"cell": {"a": 6.266, "b": 9.175, "c": 6.293, "beta": 91}, "sites": [["Ba", "2a", 0.231, 0, 0.2657], ["Y", "2a", 0.2461, 0.2522, 0.7521], ["Fe", "2a", 0.0088, 0.8739, 0.768], ["Fe", "2a", 0.2433, 0.6263, 0.4941], ["Fe", "2a", 0.2835, 0.63, 0.9729], ["Fe", "2a", 0.4971, 0.87, 0.7302], ["O", "2a", 0.029, 0.2422, 0.4579], ["O", "2a", 0.0482, 0.7785, 0.0344], ["O", "2a", 0.219, 0.4961, 0.74], ["O", "2a", 0.2377, 0.495, 0.2322], ["O", "2a", 0.2441, 1, 0.7195], ["O", "2a", 0.4381, 0.2194, 0.0564], ["O", "2a", 0.4573, 0.776, 0.4374]], "relaxed_in": "r²SCAN+U (U = 2.5 eV on Fe)", "starting_structure": "a calculated one from the Materials Project"}, "ground_state": {"method": "r²SCAN+U", "program": "dft", "energy_above_hull_meV_per_atom": 39}, "notes_on_the_results": {"notes": ["By their coarse meshes of k-points, the list's energies can be several meV off.", "The runs in the list of orders had another structure, spin state or filling of the orbitals than the ground state, so their energies don't measure the coupling of its spins.", "The crystal's relaxation began in space group F-43m with 13 atoms in the primitive cell, and didn't keep that symmetry.", "The lowest calculated mixture of competing phases rests on the fitted energy of Fe, with which that metal's compounds are usually off by 0.1 eV for each of its atoms, and seldom by over 0.3. Alloys and other metal-rich compounds of Fe are left out in r²SCAN+U, and one of them might lower the mixture.", "Spins are opposed in all of the Fe3–Fe4 pairs at 3.01 Å and in all of the Fe2–Fe3 pairs at 3.02 Å.", "This is the lowest state found from 22 collinear starts. The list's distances and energies, per Fe, are from rougher runs with fewer k-points, on one structure from earlier in the search, far from the final one. With the two compared states relaxed and with the full k-points, this state lies 65 meV per Fe below parallel spins. The order that is lowest in the list ends 29 meV per Fe above this one. The list leaves out further states, from −43 up.", "Parallel spins gain 83 meV per Fe by a distortion that changes the crystal's symmetry, to which an opposed order led, and the comparison allows for that.", "The electrons with a U may settle in several states, and this is the lowest that a search found in this cell. The orbitals with a U have less symmetry than the starting structure, and the atoms were free to follow. A run that starts from free atoms' orbitals, with high parallel spins, ends instead in a metal. Before DFT's relaxation, which may have begun from a structure that a learned potential had relaxed, that lies 94 meV per atom above the lowest state that a search of the orbitals finds."]}}